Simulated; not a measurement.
{"formula": "TmCrB4", "space_group": "Pbam", "property": "magnetic moments under pressure", "method": {"name": "r²SCAN, from cells of slightly less and more volume with the shape and atoms relaxed, at 0 K", "program": "our DFT code", "known_error": "In our tests of r²SCAN on three strongly magnetic metals, the net moment's fall with pressure was within 12% of the measured one in two of them, but three times too small in YFe₂, and in 29 crystals whose d ln m/d ln V was 1 or more, another meta-GGA found no magnetic order in half, and typically differed by a factor of two in the rest; none of those tests used our PAW files with 4f in the core."}, "notes": ["The remaining notes are on the crystal's structure and ground state.", "Tm is calculated as trivalent, with its 4f electrons held in the core, so their moment and levels are left out. Its PAW file is pslibrary's, regenerated with an added f projector that was set by agreement with VASP.", "r²SCAN can give a metal moments that are too large, or that the real one lacks, and can choose the wrong order."], "values": {"log_moment_slope_with_log_volume": 2.23, "hydrostatic_bulk_modulus_GPa": 210}, "structure": {"cell": {"a": 5.893, "b": 11.392, "c": 3.412}, "sites": [["Tm", "4g", 0.1246, 0.1511, 0], ["Cr", "4g", 0.1269, 0.4171, 0], ["B", "4h", 0.0247, 0.692, 0.5], ["B", "4h", 0.1138, 0.5471, 0.5], ["B", "4h", 0.1363, 0.968, 0.5], ["B", "4h", 0.216, 0.815, 0.5]], "relaxed_in": "r²SCAN", "starting_structure": "a calculated one from the Materials Project"}, "ground_state": {"method": "r²SCAN", "program": "our DFT code", "energy_above_hull_meV_per_atom": 0, "magnetic_order_without_4f_moments": "antiferromagnetic"}, "notes_on_the_results": {"notes": ["With 2% less and more volume (steps of 0.02 in ln V), and the shape and atoms relaxed, in the same magnetic order, the pressure changes by +4.38 and −4.03 GPa, which is a bulk modulus of 210 GPa. Each 1% of volume changes a by 0.30%, b by 0.30% and c by 0.40%.", "The integral of the spin density's size, which is 0.35 μB per atom, changes by −4.45% when squeezed and by +4.46% when stretched, so d ln m/d ln V is 2.23."]}, "run_times": {"this_property": ["Our DFT code, r²SCAN relaxation in a fixed cell, 6 runs (24 atoms, 360 k-points, spin-polarised): from 60 s (2 steps) to 88 s (4 steps) on 16 vCPUs (AMD EPYC), summing to 7.1 min."]}}